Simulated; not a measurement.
{"formula": "MnF4", "space_group": "P2_1/c", "property": "magnetic ordering temperature, exchange couplings and magnons", "method": {"name": "r²SCAN+U+rVV10 (U = 1.7 eV on Mn) fit to collinear orders' energies, with a classical Monte Carlo", "program": "The DFT code and UppASD 6.0.2", "known_error": "On oxides and fluorides with a U it was mostly too low, and came within a quarter of the measured ordering temperature for 7 of 9 in our first test but only 1 of 11 in a second, where it gave 0.1 to 2 times the measured one, and it was far too high for a ferromagnetic iodide."}, "notes": ["The couplings are from the energies of collinear orders, with the relaxed crystal held. 23 runs were made, in cells of up to 40 atoms. The k-meshes have 24 to 50 points.", "The magnons are from linear spin-wave theory without anisotropy.", "The Curie–Weiss temperature is much rougher than an ordering temperature, and can have the wrong sign where couplings compete.", "A coupling's neighbours are the number of such pairs that an atom of its first site has, on average.", "With the same couplings, quantum spins S would have mean-field and Curie–Weiss temperatures (S + 1)/S times as large as these classical ones.", "With a U the couplings and magnons may still be too strong. Classical spins order too low, which can hide that in the temperature.", "The remaining notes are on the crystal's structure and ground state.", "In our tests on five chlorides and bromides, the gap in r²SCAN with a U was up to 1.5 eV too narrow. We have tested no fluoride, whose gap may be several eV too narrow.", "r²SCAN+U+rVV10 can choose the wrong magnetic order, or give one to a crystal that really has none."], "caution": "The crystal's structure or ground state is in some doubt; see the notes after the results.", "structure": {"cell": {"a": 5.308, "b": 4.704, "c": 9.39, "beta": 93.54}, "sites": [["Mn", "4e", 0.1422, 0.0254, 0.3706], ["F", "4e", 0.0613, 0.207, 0.2003], ["F", "4e", 0.163, 0.6566, 0.0463], ["F", "4e", 0.2988, 0.1838, 0.9391], ["F", "4e", 0.402, 0.6344, 0.8087]], "relaxed_in": "r²SCAN+U+rVV10 (U = 1.7 eV on Mn)", "starting_structure": "a guess, made by putting other elements into another crystal's structure, and relaxing or resizing it with learned potentials"}, "values": {"neel_temperature_K": 6.3, "mean_field_temperature_K": 11, "curie_weiss_temperature_K": -4.0, "model_keeps_the_order": true, "magnon_bandwidth_meV": 2.6, "fastest_magnon_speed_km_per_s": 0.5, "slowest_magnon_speed_km_per_s": 0.32, "mean_spins_with_what_they_induce_μB": {"Mn": 3.0}, "chief_couplings": [{"pair": "Mn–Mn", "distance_Å": 2.95, "neighbours": 1, "spins": "parallel", "J_meV": 0.78}, {"pair": "Mn–Mn", "distance_Å": 3.54, "neighbours": 2, "spins": "opposed", "J_meV": -1.02}, {"pair": "Mn–Mn", "distance_Å": 4.39, "neighbours": 1, "spins": "opposed", "J_meV": -0.22}, {"pair": "Mn–Mn", "distance_Å": 4.7, "neighbours": 2, "spins": "parallel", "J_meV": 0.05}, {"pair": "Mn–Mn", "distance_Å": 5.11, "neighbours": 2, "spins": "parallel", "J_meV": 0.07}, {"pair": "Mn–Mn", "distance_Å": 5.15, "neighbours": 2, "spins": "opposed", "J_meV": 0.04}, {"pair": "Mn–Mn", "distance_Å": 5.31, "neighbours": 2, "spins": "opposed", "J_meV": 0.06}, {"pair": "Mn–Mn", "distance_Å": 5.35, "neighbours": 1, "spins": "parallel", "J_meV": -0.06}, {"pair": "Mn–Mn", "distance_Å": 5.36, "neighbours": 2, "spins": "opposed", "J_meV": 0.03}, {"pair": "Mn–Mn", "distance_Å": 6.26, "neighbours": 1, "spins": "opposed", "J_meV": 0.01}, {"pair": "Mn–Mn", "distance_Å": 7.03, "neighbours": 1, "spins": "parallel", "J_meV": 0.0}, {"pair": "Mn–Mn", "distance_Å": 7.18, "neighbours": 2, "spins": "parallel", "J_meV": 0.01}, {"pair": "Mn–Mn", "distance_Å": 7.34, "neighbours": 2, "spins": "parallel", "J_meV": 0.0}]}, "measured": ["Measured on MnF4 (amorphous): Curie-Weiss temperature -10 K (90 to 295 K, magnetic susceptibility)."], "ground_state": {"method": "r²SCAN+U+rVV10", "program": "dft", "energy_above_hull_meV_per_atom": 17, "magnetic_order": "antiferromagnetic"}, "notes_on_the_results": {"notes": ["They are fitted to E = −Σ J e·e over pairs of unit vectors, so a positive J favours parallel spins. There are 14 couplings, out to 7.3 Å, which take in those of longer bonds. Of the couplings, 1 is too small to tell from none, and taken as none. The fit has no separate term for 3 bonds within that reach, the shortest at 5.75 Å, so their couplings are either missing or taken in by others. The fit misses the energies by 0.00 meV per spin, where those energies span 3.1 meV per spin.", "All of one atom's couplings add up to: Mn +2.97 meV. In such a sum each counts as positive where it favours this order. In the model, parallel spins lie 2.0 meV per spin above this order, with the structure held.", "In the model this order is stable against every small turn, so no spiral, canting or other order lies lower.", "The remaining notes are on the crystal's structure and ground state.", "The crystal's relaxation moved far from the starting structure.", "The crystal lies 17 meV per atom above another structure of this formula, one from the Materials Project in space group I4_1/a."]}, "run_times": {"this_property": ["r²SCAN+U+rVV10 single point, 23 runs (spin-polarised): from 9 s (20 atoms, 50 k-points) to 20 s (40 atoms, 24 k-points) on 16 vCPUs (AMD EPYC), summing to 5.5 min.", "UppASD, classical Heisenberg Monte Carlo temperature scan with the model's ground state and spin waves (8 spins and 84 couplings per cell, supercells of some thousands of spins): 39 s on 16 vCPUs (AMD EPYC).", "Together these used 98 vCPU-minutes."]}}